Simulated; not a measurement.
{"formula": "SrPb3F8", "space_group": "I4/mmm", "property": "relaxed structure and formation energy", "method": {"name": "r²SCAN", "program": "dft", "known_error": "On oxides and halides in our tests, it missed measured formation enthalpies by 0.07 eV per atom and volumes by 1% on average. Its competing phases and elements may have used any of our builds. Put on one zero, their energies agreed within 0.13 meV per atom in nine of ten, but about one magnetic run in fifty ended in another state."}, "notes": ["A learned potential took the relaxation's first steps, and DFT finished it. No distortion of lower symmetry was looked for, except any that an order of spins or orbitals brings, so the crystal may be unstable against one.", "The values with spin–orbit coupling rest on a further run, with no atom moved. All the others leave it out. In our tests on four compounds of Pb, formation energies lay 0.12 eV per atom below measured enthalpies on average without the coupling, and 0.03 below with it.", "The hull is built from a list of measured and predicted phases of these elements, in the same method. Most of those were relaxed by a learned potential and then loosely by DFT, which in a few left the potential's cell as it was.", "Without spin–orbit coupling, which lowers free atoms of Tl, Pb, Bi and Po, the cohesive energy is too high.", "A label such as Pb1 counts that element's sites, in the structure's order.", "The formation energy is relative to fcc Sr (ferromagnetic in r²SCAN, unlike the real metal; the moments lower that metal by about 8 meV per Sr atom), fcc Pb and F₂ molecules.", "Our list of phases has no other structure of this formula, so none was compared.", "Without spin–orbit coupling, the gap in r²SCAN of a halide of Tl or Pb is typically about 10% too narrow.", "With spin–orbit coupling a gap in r²SCAN is usually too narrow, so it needn't be nearer the real one than the gap without."], "values": {"formation_energy_eV_per_atom": -2.979, "energy_above_hull_meV_per_atom": 0, "cohesive_energy_eV_per_atom": 4.42, "band_gap_eV": 5.11, "gap_is_direct": false, "least_direct_gap_eV": 5.32, "density_g_per_cm3": 7.0, "volume_Å3_per_atom": 17.02, "magnetic_order": "none", "formation_energy_with_spin_orbit_eV_per_atom": -2.882, "band_gap_with_spin_orbit_eV": 4.7, "least_direct_gap_with_spin_orbit_eV": 4.89, "dimensions_of_bonding": 3, "is_polar": false, "nearest_neighbours_Å": {"Sr–F": 2.52, "Pb–F": 2.56}, "neighbours": {"Sr": "8 F at 2.52 Å [SrF₈ cube]", "Pb1": "8 F at 2.56 Å [PbF₈ cube]", "Pb2": "8 F at 2.56 Å [PbF₈ cube]", "F": "1 Sr at 2.52 Å and 3 Pb at 2.56 Å"}, "lowest_mixture_of_other_formulas": [{"formula": "SrPb2F6", "space_group": "Immm", "share_of_atoms": 0.75, "formation_energy_eV_per_atom": -3.119, "structure_is_from": "OQMD"}, {"formula": "PbF2", "space_group": "Fm-3m", "share_of_atoms": 0.25, "formation_energy_eV_per_atom": -2.557, "structure_is_from": "the Materials Project"}], "energy_above_that_mixture_meV_per_atom": 0}, "structure": {"cell": {"a": 5.889, "c": 11.777}, "sites": [["Sr", "2a", 0, 0, 0], ["Pb", "2b", 0, 0, 0.5], ["Pb", "4d", 0, 0.5, 0.25], ["F", "16m", 0.247, 0.247, 0.1235]], "relaxed_in": "r²SCAN", "before_relaxation": {"source": "a calculated one from the Alexandria database", "space_group": "I4/mmm", "cell": {"a": 5.961, "c": 11.92}, "sites": [["Sr", "2a", 0, 0, 0], ["Pb", "2b", 0, 0, 0.5], ["Pb", "4d", 0, 0.5, 0.25], ["F", "16m", 0.2469, 0.2469, 0.1236]]}}, "notes_on_the_results": {"notes": ["Through its 8 F, Sr shares edges with 12 Pb. Through its 8 F, each Pb shares edges with 4 Sr and 8 Pb.", "The relaxed crystal is itself among the listed phases, one from Alexandria.", "No moments survive from a start with parallel spins.", "The band gap is indirect, from Γ to a point near k = (0.27, 0, 1). The least direct gap lies at the zone-boundary point k = (0.5, 0, 0.5). Here k is in the reciprocal axes of the conventional cell."]}, "run_times": {"relaxation_and_ground_state": ["The learned potential PET-MAD, first guess at the structure, which DFT may not use (12 atoms): 11 s on 4 vCPUs (Intel Xeon).", "r²SCAN single point, 2 runs (12 atoms): 4 s (32 k-points) and 14 s (75 k-points, spin-polarised) on 4 vCPUs (Intel Xeon).", "r²SCAN relaxation (12 atoms, 75 k-points, 7 steps): 27 s on 4 vCPUs (Intel Xeon).", "r²SCAN relaxation (12 atoms, 200 k-points, 2 steps): 5 s on 16 vCPUs (AMD EPYC).", "r²SCAN single point with band energies, 3 runs (12 atoms, 75 k-points): from 7 s (bands at 11 k-points) to 11 s (bands at 50 k-points) on 4 vCPUs (Intel Xeon), summing to 27 s.", "r²SCAN+SOC single point with band energies (12 atoms, 32 k-points, bands at 9 k-points): 12 s on 4 vCPUs (Intel Xeon).", "r²SCAN+SOC single point with band energies (12 atoms, 32 k-points, with a search for the band edges over many further k-points): 16 s on 16 vCPUs (Intel Xeon).", "Together these used 12 vCPU-minutes."]}}